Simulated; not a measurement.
{"formula": "SrAlTaO5", "space_group": "C2/c", "property": "electric field gradients and quadrupole couplings", "method": {"name": "r²SCAN", "program": "dft", "known_error": "In our tests on 74 crystals, 83 quadrupole couplings of various elements lay typically 10% from the measured ones, and within 25% four times in five, though small ones can be far off."}, "notes": ["The gradients are for atoms at rest. Vzz is the tensor's principal value of largest size. A coupling is the size of eQVzz/h, for the isotope's tabulated quadrupole moment Q (Stone, IAEA, INDC(NDS)-0833, 2021). A site's number counts its element's sites in the structure's order.", "Spin–orbit coupling is left out, which can move the gradients at and beside Ta. In our tests it moved some heavy elements' by next to nothing, and Bi's in Bi₂Se₃ by over half.", "The remaining notes are on the crystal's structure and ground state.", "In a wide-gap oxide of Ti, V, Nb, Ta, Mo or W, the gap in r²SCAN is typically 0 to 15% below the measured edge of absorption, by our tests."], "caution": "Some of these results are doubtful; see the notes after them.", "values": {"sites": {"Sr": {"Vzz_1e21_V_per_m2": 11.8, "asymmetry": 0.33, "isotope": "87Sr", "quadrupole_coupling_size_MHz": 86.7, "highest_NQR_line_MHz": 14.3}, "Al": {"Vzz_1e21_V_per_m2": -0.65, "asymmetry": 0.88, "Vzz_axis": "along b", "isotope": "27Al", "quadrupole_coupling_size_MHz": 2.29, "highest_NQR_line_MHz": 0.618}, "Ta": {"Vzz_1e21_V_per_m2": 12.7, "asymmetry": 0.9, "isotope": "181Ta", "quadrupole_coupling_size_MHz": 973, "highest_NQR_line_MHz": 190}, "O1": {"Vzz_1e21_V_per_m2": 1.34, "asymmetry": 0.96, "isotope": "17O", "quadrupole_coupling_size_MHz": 0.828, "highest_NQR_line_MHz": 0.22}, "O2": {"Vzz_1e21_V_per_m2": 2.74, "asymmetry": 0.25, "isotope": "17O", "quadrupole_coupling_size_MHz": 1.7, "highest_NQR_line_MHz": 0.503}, "O3": {"Vzz_1e21_V_per_m2": 2.71, "asymmetry": 0.07, "isotope": "17O", "quadrupole_coupling_size_MHz": 1.68, "highest_NQR_line_MHz": 0.502}}}, "structure": {"cell": {"a": 6.876, "b": 9.124, "c": 7.438, "beta": 114.41}, "sites": [["Sr", "4e", 0, 0.3315, 0.25], ["Al", "4e", 0, 0.6861, 0.25], ["Ta", "4a", 0, 0, 0], ["O", "4e", 0, 0.0642, 0.25], ["O", "8f", 0.0937, 0.2027, 0.6068], ["O", "8f", 0.1979, 0.4357, 0.9059]], "relaxed_in": "r²SCAN", "starting_structure": "a calculated one from the Alexandria database"}, "ground_state": {"method": "r²SCAN", "program": "dft", "energy_above_hull_meV_per_atom": 9, "magnetic_order": "none"}, "notes_on_the_results": {"notes": ["By Löwdin's projections, Al's p orbital along the axis of Vzz holds 0.42 electrons, and the two across it 0.41 each on average. These counts move charge from anions to cations, so they compare only between sites with like neighbours, and to about 0.03 electron. In our tests an imbalance of under 0.2 electron followed the gradient poorly.", "Where the asymmetry is near 1, Vzz's sign and axis say little."]}, "run_times": {"this_property": ["r²SCAN single point with electric field gradients (16 atoms, 175 k-points): 7 s on 16 vCPUs (AMD EPYC).", "r²SCAN single point (16 atoms, 175 k-points): 8 s on 16 vCPUs (AMD EPYC).", "Together these used 4.0 vCPU-minutes."]}}